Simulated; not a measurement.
{"material": "amorphous Si₀.₇B₀.₃O₁.₈₅ on GaN", "family": "amorphous insulators on GaN and silicon carbide", "design": {"channel": "GaN", "host": "Si", "guest": "B", "share": 0.3, "nitrogen": 0}, "what": "one periodic stack of amorphous Si₀.₇B₀.₃O₁.₈₅ and GaN(0001), with two interfaces", "formula": "Ga120B14H18N120O94Si32", "method": "Quenched from the melt with the learned potential PET-MAD, and partly relaxed in r²SCAN with the channel's inner planes held. The barriers use this stack's line-up, HSE06 edges for the channel, and dielectric-dependent PBE0 edges for the vibrating glass. The channel is two mirrored halves, whose backs are capped with hydrogen and face each other across a gap.", "check_against_measurements": {"summary": "Barriers for holes were compared with 18 photoemission values from three groups, mostly of simple oxides on GaN. A change of insulator within one group's values was 0.63 eV off, against 1.03 eV for predicting no change, but among the metal oxides alone it was hardly better than predicting no change. Barriers for electrons failed the same check (1.6 eV off, no better than no change), and oxynitrides, the interface's own dipole and the other properties are unchecked.", "properties": {"barrier for holes": {"bar": "missed, with an error in a change of 0.63 eV, where 0.5 was allowed and predicting no change gives 1.03", "least_change_taken_as_resolved": "0.65 eV"}}, "failed": {"barrier for electrons": "an error in a change of 1.63 eV, against a bar of 0.50 and 1.60 for predicting no change"}}, "known_limit": "Against 12 measured cases on GaN and SiC, ten of this method's conduction edges were within about 0.8 eV, as often high as low. MgO's was about 3 eV too low, and that of an oxide of Al and Ti 1.5 eV too high. So a change in the barrier for electrons between insulators was no better than predicting none.", "caveats": ["By our own rule, a cell is partly crystallised if its cations' strongest Bragg peak is over half a perfect crystal's. Glassy ones have 0.15 to 0.4 of it, and some lie between.", "The hybrid's gaps of these glasses can miss those of real films by about 2 eV either way. Silica's is 9.9 eV against a measured 8.9 (Afanas'ev and Stesmans, 2000), and MgO's barriers on GaN are 2.3 eV for holes and 0.1 for electrons, against a measured 1.2 and 2.8 (Supardan and colleagues, 2019)."], "against_photoemission": "This very pair wasn't compared. In the check's SiO₂ on GaN, the barrier for holes is within 0.1 eV of the median of 2 series of measurements (whose values span 1.2 eV). This design may miss by another amount.", "quench_ps": 13.8, "partly_crystallised": false, "strongest_bragg_peak_of_the_cations": 0.194, "barriers_ev": {"electrons": 3.336, "holes": 3.785}, "r2scan_gap_at_one_k_point_ev": 2.137, "largest_force_left_ev_angstrom": 0.03, "structure_from_learned_potential": {"lattice_angstrom": [[9.567, 5.524, 0.0], [-9.567, 5.524, 0.0], [0.0, 0.0, 48.15]], "sites_fractional": [["Ga", 0.0056, 0.4993, 0.5826], ["Ga", 0.1754, 0.8411, 0.5838], ["Ga", 0.0029, 0.9999, 0.5825], ["Ga", 0.1784, 0.3364, 0.5783], ["Ga", 0.3341, 0.671, 0.5834], ["Ga", 0.335, 0.1653, 0.5834], ["Ga", 0.5111, 0.517, 0.5818], ["Ga", 0.6608, 0.817, 0.5808], ["Ga", 0.5111, 0.0093, 0.5849], ["Ga", 0.678, 0.341, 0.5867], ["Ga", 0.8426, 0.6668, 0.5844], ["Ga", 0.8425, 0.1681, 0.5813], ["N", 0.1688, 0.6703, 0.5701], ["N", 0.3453, 0.0044, 0.5692], ["N", 0.1692, 0.1642, 0.5683], ["N", 0.3426, 0.5093, 0.5681], ["N", 0.5047, 0.839, 0.5703], ["N", 0.5057, 0.3404, 0.5729], ["N", 0.6824, 0.6675, 0.5668], ["N", 0.829, 0.9937, 0.5701], ["N", 0.6774, 0.1755, 0.5707], ["N", 0.8406, 0.5009, 0.5698], ["N", 0.005, 0.8348, 0.5701], ["N", 0.0059, 0.3331, 0.5677], ["Ga", 0.1668, 0.6674, 0.5294], ["Ga", 0.3349, 0.0002, 0.5293], ["Ga", 0.1669, 0.1653, 0.5283], ["Ga", 0.3352, 0.5022, 0.5281], ["Ga", 0.5003, 0.8349, 0.5294], ["Ga", 0.5012, 0.3342, 0.5303], ["Ga", 0.6692, 0.6667, 0.5276], ["Ga", 0.8327, 0.999, 0.529], ["Ga", 0.6676, 0.1683, 0.5297], ["Ga", 0.8338, 0.5, 0.5296], ["Ga", 0.0001, 0.8326, 0.5295], ["Ga", 0.0001, 0.3337, 0.528], ["N", 0.0, 0.5, 0.5155], ["N", 0.1667, 0.8333, 0.5155], ["N", 0.0, 0.0, 0.5155], ["N", 0.1667, 0.3333, 0.5155], ["N", 0.3333, 0.6667, 0.5155], ["N", 0.3333, 0.1667, 0.5155], ["N", 0.5, 0.5, 0.5155], ["N", 0.6667, 0.8333, 0.5155], ["N", 0.5, 0.0, 0.5155], ["N", 0.6667, 0.3333, 0.5155], ["N", 0.8333, 0.6667, 0.5155], ["N", 0.8333, 0.1667, 0.5155], ["Ga", 0.0, 0.5, 0.4748], ["Ga", 0.1667, 0.8333, 0.4748], ["Ga", 0.0, 0.0, 0.4748], ["Ga", 0.1667, 0.3333, 0.4748], ["Ga", 0.3333, 0.6667, 0.4748], ["Ga", 0.3333, 0.1667, 0.4748], ["Ga", 0.5, 0.5, 0.4748], ["Ga", 0.6667, 0.8333, 0.4748], ["Ga", 0.5, 0.0, 0.4748], ["Ga", 0.6667, 0.3333, 0.4748], ["Ga", 0.8333, 0.6667, 0.4748], ["Ga", 0.8333, 0.1667, 0.4748], ["N", 0.1667, 0.6667, 0.4615], ["N", 0.3333, 1.0, 0.4615], ["N", 0.1667, 0.1667, 0.4615], ["N", 0.3333, 0.5, 0.4615], ["N", 0.5, 0.8333, 0.4615], ["N", 0.5, 0.3333, 0.4615], ["N", 0.6667, 0.6667, 0.4615], ["N", 0.8333, 1.0, 0.4615], ["N", 0.6667, 0.1667, 0.4615], ["N", 0.8333, 0.5, 0.4615], ["N", 0.0, 0.8333, 0.4615], ["N", 1.0, 0.3333, 0.4615], ["Ga", 0.1667, 0.6667, 0.4209], ["Ga", 0.3333, 1.0, 0.4209], ["Ga", 0.1667, 0.1667, 0.4209], ["Ga", 0.3333, 0.5, 0.4209], ["Ga", 0.5, 0.8333, 0.4209], ["Ga", 0.5, 0.3333, 0.4209], ["Ga", 0.6667, 0.6667, 0.4209], ["Ga", 0.8333, 1.0, 0.4209], ["Ga", 0.6667, 0.1667, 0.4209], ["Ga", 0.8333, 0.5, 0.4209], ["Ga", 0.0, 0.8333, 0.4209], ["Ga", 1.0, 0.3333, 0.4209], ["N", 0.0, 0.5, 0.4076], ["N", 0.1667, 0.8333, 0.4076], ["N", 0.0, 0.0, 0.4076], ["N", 0.1667, 0.3333, 0.4076], ["N", 0.3333, 0.6667, 0.4076], ["N", 0.3333, 0.1667, 0.4076], ["N", 0.5, 0.5, 0.4076], ["N", 0.6667, 0.8333, 0.4076], ["N", 0.5, 0.0, 0.4076], ["N", 0.6667, 0.3333, 0.4076], ["N", 0.8333, 0.6667, 0.4076], ["N", 0.8333, 0.1667, 0.4076], ["Ga", 0.0, 0.5, 0.367], ["Ga", 0.1667, 0.8333, 0.367], ["Ga", 0.0, 0.0, 0.367], ["Ga", 0.1667, 0.3333, 0.367], ["Ga", 0.3333, 0.6667, 0.367], ["Ga", 0.3333, 0.1667, 0.367], ["Ga", 0.5, 0.5, 0.367], ["Ga", 0.6667, 0.8333, 0.367], ["Ga", 0.5, 0.0, 0.367], ["Ga", 0.6667, 0.3333, 0.367], ["Ga", 0.8333, 0.6667, 0.367], ["Ga", 0.8333, 0.1667, 0.367], ["N", 0.1667, 0.6667, 0.3537], ["N", 0.3333, 1.0, 0.3537], ["N", 0.1667, 0.1667, 0.3537], ["N", 0.3333, 0.5, 0.3537], ["N", 0.5, 0.8333, 0.3537], ["N", 0.5, 0.3333, 0.3537], ["N", 0.6667, 0.6667, 0.3537], ["N", 0.8333, 1.0, 0.3537], ["N", 0.6667, 0.1667, 0.3537], ["N", 0.8333, 0.5, 0.3537], ["N", 0.0, 0.8333, 0.3537], ["N", 1.0, 0.3333, 0.3537], ["H", 0.3333, 1.0, 0.3325], ["H", 0.1667, 0.1667, 0.3325], ["H", 0.3333, 0.5, 0.3325], ["H", 0.5, 0.8333, 0.3325], ["H", 0.6667, 0.6667, 0.3325], ["H", 0.6667, 0.1667, 0.3325], ["H", 0.8333, 0.5, 0.3325], ["H", 0.0, 0.8333, 0.3325], ["H", 1.0, 0.3333, 0.3325], ["Ga", 0.0007, 0.4998, 0.0028], ["Ga", 0.1624, 0.8377, 0.0009], ["Ga", 0.0004, 0.0014, 0.999], ["Ga", 0.1667, 0.3331, 0.0003], ["Ga", 0.3254, 0.6689, 0.0009], ["Ga", 0.3407, 0.1685, 0.0022], ["Ga", 0.4976, 0.5006, 0.0004], ["Ga", 0.6634, 0.8286, 0.9977], ["Ga", 0.494, 0.9962, 0.9991], ["Ga", 0.663, 0.3375, 0.0004], ["Ga", 0.8306, 0.6651, 0.0007], ["Ga", 0.8299, 0.1652, 0.9992], ["N", 0.1635, 0.6715, 0.0146], ["N", 0.3328, 0.9978, 0.0145], ["N", 0.1705, 0.1671, 0.0132], ["N", 0.3297, 0.5034, 0.0125], ["N", 0.4982, 0.8298, 0.013], ["N", 0.5031, 0.34, 0.0158], ["N", 0.6642, 0.6658, 0.0133], ["N", 0.8289, 0.9982, 0.0121], ["N", 0.6635, 0.1675, 0.0108], ["N", 0.8321, 0.4976, 0.0139], ["N", 0.9942, 0.8345, 0.0136], ["N", 0.9963, 0.3286, 0.0138], ["Ga", 0.1669, 0.668, 0.0546], ["Ga", 0.3336, 0.9995, 0.0543], ["Ga", 0.1671, 0.1663, 0.0537], ["Ga", 0.3331, 0.5005, 0.0536], ["Ga", 0.5005, 0.8327, 0.0535], ["Ga", 0.5009, 0.3346, 0.055], ["Ga", 0.6663, 0.6668, 0.0536], ["Ga", 0.8324, 0.9992, 0.053], ["Ga", 0.6663, 0.1668, 0.0531], ["Ga", 0.8327, 0.4996, 0.0542], ["Ga", 0.9992, 0.8338, 0.0538], ["Ga", 0.9993, 0.332, 0.0541], ["N", 0.0, 0.5, 0.0672], ["N", 0.1667, 0.8333, 0.0672], ["N", 0.0, 0.0, 0.0672], ["N", 0.1667, 0.3333, 0.0672], ["N", 0.3333, 0.6667, 0.0672], ["N", 0.3333, 0.1667, 0.0672], ["N", 0.5, 0.5, 0.0672], ["N", 0.6667, 0.8333, 0.0672], ["N", 0.5, 0.0, 0.0672], ["N", 0.6667, 0.3333, 0.0672], ["N", 0.8333, 0.6667, 0.0672], ["N", 0.8333, 0.1667, 0.0672], ["Ga", 0.0, 0.5, 0.1079], ["Ga", 0.1667, 0.8333, 0.1079], ["Ga", 0.0, 0.0, 0.1079], ["Ga", 0.1667, 0.3333, 0.1079], ["Ga", 0.3333, 0.6667, 0.1079], ["Ga", 0.3333, 0.1667, 0.1079], ["Ga", 0.5, 0.5, 0.1079], ["Ga", 0.6667, 0.8333, 0.1079], ["Ga", 0.5, 0.0, 0.1079], ["Ga", 0.6667, 0.3333, 0.1079], ["Ga", 0.8333, 0.6667, 0.1079], ["Ga", 0.8333, 0.1667, 0.1079], ["N", 0.1667, 0.6667, 0.1212], ["N", 0.3333, 1.0, 0.1212], ["N", 0.1667, 0.1667, 0.1212], ["N", 0.3333, 0.5, 0.1212], ["N", 0.5, 0.8333, 0.1212], ["N", 0.5, 0.3333, 0.1212], ["N", 0.6667, 0.6667, 0.1212], ["N", 0.8333, 1.0, 0.1212], ["N", 0.6667, 0.1667, 0.1212], ["N", 0.8333, 0.5, 0.1212], ["N", 0.0, 0.8333, 0.1212], ["N", 1.0, 0.3333, 0.1212], ["Ga", 0.1667, 0.6667, 0.1618], ["Ga", 0.3333, 1.0, 0.1618], ["Ga", 0.1667, 0.1667, 0.1618], ["Ga", 0.3333, 0.5, 0.1618], ["Ga", 0.5, 0.8333, 0.1618], ["Ga", 0.5, 0.3333, 0.1618], ["Ga", 0.6667, 0.6667, 0.1618], ["Ga", 0.8333, 1.0, 0.1618], ["Ga", 0.6667, 0.1667, 0.1618], ["Ga", 0.8333, 0.5, 0.1618], ["Ga", 0.0, 0.8333, 0.1618], ["Ga", 1.0, 0.3333, 0.1618], ["N", 0.0, 0.5, 0.1751], ["N", 0.1667, 0.8333, 0.1751], ["N", 0.0, 0.0, 0.1751], ["N", 0.1667, 0.3333, 0.1751], ["N", 0.3333, 0.6667, 0.1751], ["N", 0.3333, 0.1667, 0.1751], ["N", 0.5, 0.5, 0.1751], ["N", 0.6667, 0.8333, 0.1751], ["N", 0.5, 0.0, 0.1751], ["N", 0.6667, 0.3333, 0.1751], ["N", 0.8333, 0.6667, 0.1751], ["N", 0.8333, 0.1667, 0.1751], ["Ga", 0.0, 0.5, 0.2158], ["Ga", 0.1667, 0.8333, 0.2158], ["Ga", 0.0, 0.0, 0.2158], ["Ga", 0.1667, 0.3333, 0.2158], ["Ga", 0.3333, 0.6667, 0.2158], ["Ga", 0.3333, 0.1667, 0.2158], ["Ga", 0.5, 0.5, 0.2158], ["Ga", 0.6667, 0.8333, 0.2158], ["Ga", 0.5, 0.0, 0.2158], ["Ga", 0.6667, 0.3333, 0.2158], ["Ga", 0.8333, 0.6667, 0.2158], ["Ga", 0.8333, 0.1667, 0.2158], ["N", 0.1667, 0.6667, 0.2291], ["N", 0.3333, 1.0, 0.2291], ["N", 0.1667, 0.1667, 0.2291], ["N", 0.3333, 0.5, 0.2291], ["N", 0.5, 0.8333, 0.2291], ["N", 0.5, 0.3333, 0.2291], ["N", 0.6667, 0.6667, 0.2291], ["N", 0.8333, 1.0, 0.2291], ["N", 0.6667, 0.1667, 0.2291], ["N", 0.8333, 0.5, 0.2291], ["N", 0.0, 0.8333, 0.2291], ["N", 1.0, 0.3333, 0.2291], ["H", 0.3333, 1.0, 0.2502], ["H", 0.1667, 0.1667, 0.2502], ["H", 0.3333, 0.5, 0.2502], ["H", 0.5, 0.8333, 0.2502], ["H", 0.6667, 0.6667, 0.2502], ["H", 0.6667, 0.1667, 0.2502], ["H", 0.8333, 0.5, 0.2502], ["H", 0.0, 0.8333, 0.2502], ["H", 1.0, 0.3333, 0.2502], ["Si", 0.5987, 0.651, 0.8749], ["O", 0.9773, 0.1838, 0.9176], ["O", 0.6873, 0.9938, 0.8239], ["O", 0.2391, 0.073, 0.926], ["O", 0.7403, 0.172, 0.6661], ["O", 0.262, 0.005, 0.6614], ["O", 0.2158, 0.1552, 0.8603], ["B", 0.314, 0.2317, 0.705], ["O", 0.4297, 0.5604, 0.8733], ["O", 0.3744, 0.0022, 0.7741], ["Si", 0.5004, 0.3346, 0.952], ["O", 0.6515, 0.7074, 0.9062], ["B", 0.79, 0.5305, 0.9481], ["O", 0.1483, 0.9392, 0.8034], ["O", 0.2186, 0.2268, 0.7238], ["O", 0.4903, 0.9676, 0.6735], ["B", 0.12, 0.0408, 0.7952], ["O", 0.5427, 0.5299, 0.7944], ["O", 0.5659, 0.1398, 0.8126], ["O", 0.3686, 0.3377, 0.6863], ["O", 0.1238, 0.0688, 0.7675], ["Si", 0.8928, 0.5311, 0.702], ["Si", 0.0551, 0.3481, 0.6285], ["Si", 0.5775, 0.1051, 0.6533], ["O", 0.4, 0.5425, 0.6571], ["Si", 0.5461, 0.5755, 0.7335], ["Si", 0.389, 0.8278, 0.9417], ["O", 0.596, 0.4843, 0.6523], ["Si", 0.8351, 0.505, 0.8061], ["O", 0.8202, 0.6291, 0.7916], ["B", 0.0303, 0.3396, 0.865], ["O", 0.4198, 0.6069, 0.7416], ["O", 0.8304, 0.5367, 0.6724], ["O", 0.3424, 0.1268, 0.7028], ["O", 0.4972, 0.4196, 0.7459], ["O", 0.7219, 0.9667, 0.9187], ["O", 0.4528, 0.2923, 0.9201], ["Si", 0.6961, 0.6604, 0.7842], ["Si", 0.2221, 0.875, 0.7831], ["Si", 0.6292, 0.805, 0.9286], ["O", 0.9746, 0.4464, 0.6977], ["B", 0.114, 0.7154, 0.7352], ["Si", 0.4633, 0.673, 0.6357], ["B", 0.1316, 0.5927, 0.9496], ["O", 0.572, 0.5827, 0.7006], ["O", 0.4338, 0.1905, 0.9693], ["O", 0.2719, 0.682, 0.9608], ["O", 0.9861, 0.6095, 0.8754], ["B", 0.9669, 0.5206, 0.8544], ["O", 0.8381, 0.6446, 0.9635], ["Si", 0.993, 0.6368, 0.9085], ["Si", 0.312, 0.6223, 0.7212], ["O", 0.6421, 0.1146, 0.8655], ["B", 0.2487, 0.9998, 0.6325], ["O", 0.6526, 0.7793, 0.8531], ["O", 0.3792, 0.1255, 0.8851], ["O", 0.1906, 0.3545, 0.6157], ["O", 0.8145, 0.2325, 0.7413], ["O", 0.735, 0.8023, 0.8006], ["Si", 0.7465, 0.5065, 0.642], ["Si", 0.1426, 0.2166, 0.84], ["B", 0.9232, 0.2185, 0.7349], ["O", 0.6751, 0.3963, 0.9584], ["O", 0.7494, 0.2162, 0.9087], ["O", 0.186, 0.8713, 0.6207], ["O", 0.1542, 0.4275, 0.8784], ["O", 0.074, 0.3366, 0.6615], ["Si", 0.1817, 0.9079, 0.9321], ["O", 0.6019, 0.2311, 0.7598], ["Si", 0.4866, 0.4835, 0.6737], ["O", 0.473, 0.4549, 0.9634], ["O", 0.3421, 0.6894, 0.6213], ["O", 0.0047, 0.0383, 0.9618], ["Si", 0.5412, 0.8622, 0.6826], ["O", 0.4811, 0.7478, 0.8103], ["Si", 0.3524, 0.7615, 0.8232], ["O", 0.4908, 0.9467, 0.9629], ["O", 0.1236, 0.8005, 0.7565], ["Si", 0.5809, 0.0429, 0.8358], ["Si", 0.8111, 0.1296, 0.9238], ["B", 0.9276, 0.0681, 0.6334], ["O", 0.7098, 0.3651, 0.6248], ["O", 0.5616, 0.0544, 0.6218], ["O", 0.0093, 0.678, 0.716], ["O", 0.9653, 0.5615, 0.8274], ["O", 0.9451, 0.2063, 0.7051], ["O", 0.6987, 0.4138, 0.8253], ["Si", 0.8108, 0.0931, 0.6816], ["Si", 0.4337, 0.3889, 0.7774], ["O", 0.1128, 0.6089, 0.9223], ["Si", 0.1616, 0.2183, 0.7544], ["O", 0.6937, 0.959, 0.6989], ["O", 0.6817, 0.3385, 0.8786], ["O", 0.5762, 0.8031, 0.6549], ["O", 0.6595, 0.7908, 0.9606], ["B", 0.6905, 0.2228, 0.8837], ["O", 0.1568, 0.8719, 0.9644], ["O", 0.6597, 0.5515, 0.8657], ["O", 0.0887, 0.1173, 0.8131], ["O", 0.0448, 0.8008, 0.914], ["O", 0.895, 0.0474, 0.6612], ["O", 0.846, 0.4162, 0.7801], ["O", 0.4681, 0.7666, 0.9238], ["O", 0.2706, 0.3469, 0.774], ["O", 0.301, 0.1266, 0.6198], ["O", 0.6849, 0.6815, 0.7511], ["Si", 0.0195, 0.1801, 0.95], ["O", 0.8537, 0.1667, 0.9587], ["O", 0.0257, 0.5057, 0.9655], ["O", 0.1453, 0.3188, 0.9625], ["O", 0.2467, 0.7636, 0.8005], ["O", 0.8246, 0.6405, 0.622], ["O", 0.7793, 0.4437, 0.7268], ["O", 0.0116, 0.4595, 0.6197], ["O", 0.4262, 0.9073, 0.8408], ["B", 0.3518, 0.1925, 0.8642], ["O", 0.2678, 0.6282, 0.8431], ["Si", 0.493, 0.154, 0.7846], ["O", 0.2078, 0.6668, 0.7351], ["Si", 0.285, 0.5039, 0.857], ["B", 0.3705, 0.1061, 0.6755], ["Si", 0.641, 0.8303, 0.8222], ["O", 0.3093, 0.8824, 0.9223], ["O", 0.5031, 0.1905, 0.6645], ["B", 0.3549, 0.1605, 0.911], ["Si", 0.7613, 0.3379, 0.7519], ["O", 0.008, 0.2148, 0.8544], ["O", 0.0187, 0.2277, 0.7529], ["O", 0.2558, 0.3822, 0.834], ["O", 0.2125, 0.4662, 0.7077], ["O", 0.9183, 0.1826, 0.6205], ["O", 0.4146, 0.7416, 0.7], ["O", 0.4254, 0.2516, 0.7912], ["O", 0.8414, 0.5311, 0.9224], ["Si", 0.0667, 0.3783, 0.692], ["O", 0.967, 0.9906, 0.6199], ["Si", 0.6233, 0.3993, 0.8548], ["O", 0.5594, 0.6627, 0.6108], ["O", 0.4573, 0.2988, 0.8498], ["O", 0.9394, 0.3851, 0.8588]]}, "structure_after_r2scan": {"lattice_angstrom": [[9.567, 5.524, 0.0], [-9.567, 5.524, 0.0], [0.0, 0.0, 48.15]], "sites_fractional": [["Ga", 0.0032, 0.4986, 0.5824], ["Ga", 0.173, 0.8404, 0.5837], ["Ga", 0.0006, 0.9993, 0.5825], ["Ga", 0.1759, 0.3358, 0.5787], ["Ga", 0.3322, 0.6705, 0.5829], ["Ga", 0.3332, 0.1647, 0.5833], ["Ga", 0.5087, 0.5159, 0.5817], ["Ga", 0.6588, 0.8168, 0.5806], ["Ga", 0.5086, 0.0086, 0.5846], ["Ga", 0.6753, 0.3401, 0.5867], ["Ga", 0.8389, 0.6653, 0.5845], ["Ga", 0.8402, 0.1672, 0.5808], ["N", 0.1667, 0.6698, 0.57], ["N", 0.3431, 0.0037, 0.5691], ["N", 0.1673, 0.1639, 0.5684], ["N", 0.34, 0.508, 0.5681], ["N", 0.5029, 0.8385, 0.5702], ["N", 0.5037, 0.3394, 0.5727], ["N", 0.6797, 0.6669, 0.5668], ["N", 0.8273, 0.9933, 0.5699], ["N", 0.6753, 0.1749, 0.5707], ["N", 0.8382, 0.5004, 0.5699], ["N", 0.0021, 0.8337, 0.5703], ["N", 0.004, 0.3325, 0.5676], ["Ga", 0.1664, 0.6673, 0.5293], ["Ga", 0.3347, 0.0001, 0.5292], ["Ga", 0.1668, 0.1655, 0.5284], ["Ga", 0.3348, 0.5019, 0.5282], ["Ga", 0.5001, 0.8349, 0.5292], ["Ga", 0.501, 0.3341, 0.5303], ["Ga", 0.6691, 0.6666, 0.5276], ["Ga", 0.8325, 0.9989, 0.5289], ["Ga", 0.6673, 0.1683, 0.5296], ["Ga", 0.8335, 0.5001, 0.5296], ["Ga", 0.9997, 0.8324, 0.5296], ["Ga", 0.0001, 0.3337, 0.5279], ["N", 0.0, 0.5, 0.5155], ["N", 0.1667, 0.8333, 0.5155], ["N", 0.0, 0.0, 0.5155], ["N", 0.1667, 0.3333, 0.5155], ["N", 0.3333, 0.6667, 0.5155], ["N", 0.3333, 0.1667, 0.5155], ["N", 0.5, 0.5, 0.5155], ["N", 0.6667, 0.8333, 0.5155], ["N", 0.5, 0.0, 0.5155], ["N", 0.6667, 0.3333, 0.5155], ["N", 0.8333, 0.6667, 0.5155], ["N", 0.8333, 0.1667, 0.5155], ["Ga", 0.0, 0.5, 0.4748], ["Ga", 0.1667, 0.8333, 0.4748], ["Ga", 0.0, 0.0, 0.4748], ["Ga", 0.1667, 0.3333, 0.4748], ["Ga", 0.3333, 0.6667, 0.4748], ["Ga", 0.3333, 0.1667, 0.4748], ["Ga", 0.5, 0.5, 0.4748], ["Ga", 0.6667, 0.8333, 0.4748], ["Ga", 0.5, 0.0, 0.4748], ["Ga", 0.6667, 0.3333, 0.4748], ["Ga", 0.8333, 0.6667, 0.4748], ["Ga", 0.8333, 0.1667, 0.4748], ["N", 0.1667, 0.6667, 0.4615], ["N", 0.3333, 1.0, 0.4615], ["N", 0.1667, 0.1667, 0.4615], ["N", 0.3333, 0.5, 0.4615], ["N", 0.5, 0.8333, 0.4615], ["N", 0.5, 0.3333, 0.4615], ["N", 0.6667, 0.6667, 0.4615], ["N", 0.8333, 1.0, 0.4615], ["N", 0.6667, 0.1667, 0.4615], ["N", 0.8333, 0.5, 0.4615], ["N", 0.0, 0.8333, 0.4615], ["N", 1.0, 0.3333, 0.4615], ["Ga", 0.1667, 0.6667, 0.4209], ["Ga", 0.3333, 1.0, 0.4209], ["Ga", 0.1667, 0.1667, 0.4209], ["Ga", 0.3333, 0.5, 0.4209], ["Ga", 0.5, 0.8333, 0.4209], ["Ga", 0.5, 0.3333, 0.4209], ["Ga", 0.6667, 0.6667, 0.4209], ["Ga", 0.8333, 1.0, 0.4209], ["Ga", 0.6667, 0.1667, 0.4209], ["Ga", 0.8333, 0.5, 0.4209], ["Ga", 0.0, 0.8333, 0.4209], ["Ga", 1.0, 0.3333, 0.4209], ["N", 0.0, 0.5, 0.4076], ["N", 0.1667, 0.8333, 0.4076], ["N", 0.0, 0.0, 0.4076], ["N", 0.1667, 0.3333, 0.4076], ["N", 0.3333, 0.6667, 0.4076], ["N", 0.3333, 0.1667, 0.4076], ["N", 0.5, 0.5, 0.4076], ["N", 0.6667, 0.8333, 0.4076], ["N", 0.5, 0.0, 0.4076], ["N", 0.6667, 0.3333, 0.4076], ["N", 0.8333, 0.6667, 0.4076], ["N", 0.8333, 0.1667, 0.4076], ["Ga", 0.0, 0.5, 0.367], ["Ga", 0.1667, 0.8333, 0.367], ["Ga", 0.0, 0.0, 0.367], ["Ga", 0.1667, 0.3333, 0.367], ["Ga", 0.3333, 0.6667, 0.367], ["Ga", 0.3333, 0.1667, 0.367], ["Ga", 0.5, 0.5, 0.367], ["Ga", 0.6667, 0.8333, 0.367], ["Ga", 0.5, 0.0, 0.367], ["Ga", 0.6667, 0.3333, 0.367], ["Ga", 0.8333, 0.6667, 0.367], ["Ga", 0.8333, 0.1667, 0.367], ["N", 0.1667, 0.6667, 0.3537], ["N", 0.3333, 1.0, 0.3537], ["N", 0.1667, 0.1667, 0.3537], ["N", 0.3333, 0.5, 0.3537], ["N", 0.5, 0.8333, 0.3537], ["N", 0.5, 0.3333, 0.3537], ["N", 0.6667, 0.6667, 0.3537], ["N", 0.8333, 1.0, 0.3537], ["N", 0.6667, 0.1667, 0.3537], ["N", 0.8333, 0.5, 0.3537], ["N", 0.0, 0.8333, 0.3537], ["N", 1.0, 0.3333, 0.3537], ["H", 0.3333, 1.0, 0.3325], ["H", 0.1667, 0.1667, 0.3325], ["H", 0.3333, 0.5, 0.3325], ["H", 0.5, 0.8333, 0.3325], ["H", 0.6667, 0.6667, 0.3325], ["H", 0.6667, 0.1667, 0.3325], ["H", 0.8333, 0.5, 0.3325], ["H", 0.0, 0.8333, 0.3325], ["H", 1.0, 0.3333, 0.3325], ["Ga", 0.9997, 0.4984, 0.0024], ["Ga", 0.1609, 0.8366, 0.0006], ["Ga", 0.9989, 0.0002, 0.9993], ["Ga", 0.1654, 0.3311, 0.9998], ["Ga", 0.3243, 0.6679, 0.0007], ["Ga", 0.3393, 0.1671, 0.0022], ["Ga", 0.4964, 0.4997, 1.0], ["Ga", 0.6623, 0.8275, 0.9977], ["Ga", 0.4925, 0.9944, 0.9989], ["Ga", 0.6626, 0.3369, 0.0003], ["Ga", 0.8296, 0.6638, 0.0004], ["Ga", 0.8291, 0.1641, 0.9991], ["N", 0.1626, 0.6703, 0.0144], ["N", 0.3314, 0.9965, 0.0143], ["N", 0.1694, 0.1661, 0.0132], ["N", 0.3284, 0.5021, 0.0121], ["N", 0.4971, 0.8287, 0.0128], ["N", 0.5023, 0.339, 0.0155], ["N", 0.6634, 0.6647, 0.0131], ["N", 0.8275, 0.9974, 0.0121], ["N", 0.6623, 0.1661, 0.0105], ["N", 0.8316, 0.4967, 0.0138], ["N", 0.9931, 0.8331, 0.0135], ["N", 0.9957, 0.3274, 0.0135], ["Ga", 0.1667, 0.6679, 0.0545], ["Ga", 0.3333, 0.9992, 0.0542], ["Ga", 0.167, 0.1664, 0.0537], ["Ga", 0.3329, 0.5003, 0.0535], ["Ga", 0.5002, 0.8325, 0.0534], ["Ga", 0.5008, 0.3346, 0.0549], ["Ga", 0.6661, 0.6666, 0.0535], ["Ga", 0.8321, 0.9991, 0.0531], ["Ga", 0.666, 0.1666, 0.0531], ["Ga", 0.8328, 0.4997, 0.0542], ["Ga", 0.999, 0.8336, 0.0538], ["Ga", 0.9993, 0.3319, 0.054], ["N", 0.0, 0.5, 0.0672], ["N", 0.1667, 0.8333, 0.0672], ["N", 0.0, 0.0, 0.0672], ["N", 0.1667, 0.3333, 0.0672], ["N", 0.3333, 0.6667, 0.0672], ["N", 0.3333, 0.1667, 0.0672], ["N", 0.5, 0.5, 0.0672], ["N", 0.6667, 0.8333, 0.0672], ["N", 0.5, 0.0, 0.0672], ["N", 0.6667, 0.3333, 0.0672], ["N", 0.8333, 0.6667, 0.0672], ["N", 0.8333, 0.1667, 0.0672], ["Ga", 0.0, 0.5, 0.1079], ["Ga", 0.1667, 0.8333, 0.1079], ["Ga", 0.0, 0.0, 0.1079], ["Ga", 0.1667, 0.3333, 0.1079], ["Ga", 0.3333, 0.6667, 0.1079], ["Ga", 0.3333, 0.1667, 0.1079], ["Ga", 0.5, 0.5, 0.1079], ["Ga", 0.6667, 0.8333, 0.1079], ["Ga", 0.5, 0.0, 0.1079], ["Ga", 0.6667, 0.3333, 0.1079], ["Ga", 0.8333, 0.6667, 0.1079], ["Ga", 0.8333, 0.1667, 0.1079], ["N", 0.1667, 0.6667, 0.1212], ["N", 0.3333, 1.0, 0.1212], ["N", 0.1667, 0.1667, 0.1212], ["N", 0.3333, 0.5, 0.1212], ["N", 0.5, 0.8333, 0.1212], ["N", 0.5, 0.3333, 0.1212], ["N", 0.6667, 0.6667, 0.1212], ["N", 0.8333, 1.0, 0.1212], ["N", 0.6667, 0.1667, 0.1212], ["N", 0.8333, 0.5, 0.1212], ["N", 0.0, 0.8333, 0.1212], ["N", 1.0, 0.3333, 0.1212], ["Ga", 0.1667, 0.6667, 0.1618], ["Ga", 0.3333, 1.0, 0.1618], ["Ga", 0.1667, 0.1667, 0.1618], ["Ga", 0.3333, 0.5, 0.1618], ["Ga", 0.5, 0.8333, 0.1618], ["Ga", 0.5, 0.3333, 0.1618], ["Ga", 0.6667, 0.6667, 0.1618], ["Ga", 0.8333, 1.0, 0.1618], ["Ga", 0.6667, 0.1667, 0.1618], ["Ga", 0.8333, 0.5, 0.1618], ["Ga", 0.0, 0.8333, 0.1618], ["Ga", 1.0, 0.3333, 0.1618], ["N", 0.0, 0.5, 0.1751], ["N", 0.1667, 0.8333, 0.1751], ["N", 0.0, 0.0, 0.1751], ["N", 0.1667, 0.3333, 0.1751], ["N", 0.3333, 0.6667, 0.1751], ["N", 0.3333, 0.1667, 0.1751], ["N", 0.5, 0.5, 0.1751], ["N", 0.6667, 0.8333, 0.1751], ["N", 0.5, 0.0, 0.1751], ["N", 0.6667, 0.3333, 0.1751], ["N", 0.8333, 0.6667, 0.1751], ["N", 0.8333, 0.1667, 0.1751], ["Ga", 0.0, 0.5, 0.2158], ["Ga", 0.1667, 0.8333, 0.2158], ["Ga", 0.0, 0.0, 0.2158], ["Ga", 0.1667, 0.3333, 0.2158], ["Ga", 0.3333, 0.6667, 0.2158], ["Ga", 0.3333, 0.1667, 0.2158], ["Ga", 0.5, 0.5, 0.2158], ["Ga", 0.6667, 0.8333, 0.2158], ["Ga", 0.5, 0.0, 0.2158], ["Ga", 0.6667, 0.3333, 0.2158], ["Ga", 0.8333, 0.6667, 0.2158], ["Ga", 0.8333, 0.1667, 0.2158], ["N", 0.1667, 0.6667, 0.2291], ["N", 0.3333, 1.0, 0.2291], ["N", 0.1667, 0.1667, 0.2291], ["N", 0.3333, 0.5, 0.2291], ["N", 0.5, 0.8333, 0.2291], ["N", 0.5, 0.3333, 0.2291], ["N", 0.6667, 0.6667, 0.2291], ["N", 0.8333, 1.0, 0.2291], ["N", 0.6667, 0.1667, 0.2291], ["N", 0.8333, 0.5, 0.2291], ["N", 0.0, 0.8333, 0.2291], ["N", 1.0, 0.3333, 0.2291], ["H", 0.3333, 1.0, 0.2502], ["H", 0.1667, 0.1667, 0.2502], ["H", 0.3333, 0.5, 0.2502], ["H", 0.5, 0.8333, 0.2502], ["H", 0.6667, 0.6667, 0.2502], ["H", 0.6667, 0.1667, 0.2502], ["H", 0.8333, 0.5, 0.2502], ["H", 0.0, 0.8333, 0.2502], ["H", 1.0, 0.3333, 0.2502], ["Si", 0.5852, 0.6441, 0.8755], ["O", 0.9749, 0.1739, 0.9173], ["O", 0.6709, 0.9842, 0.8235], ["O", 0.2311, 0.0679, 0.9261], ["O", 0.7294, 0.1666, 0.6662], ["O", 0.2514, 0.0054, 0.6615], ["O", 0.2058, 0.1522, 0.8612], ["B", 0.2983, 0.2248, 0.7051], ["O", 0.4156, 0.554, 0.8749], ["O", 0.3581, 0.9928, 0.7745], ["Si", 0.4961, 0.3318, 0.9518], ["O", 0.6449, 0.7036, 0.9063], ["B", 0.7852, 0.5267, 0.9477], ["O", 0.1341, 0.9342, 0.8041], ["O", 0.202, 0.219, 0.7238], ["O", 0.4784, 0.9595, 0.6727], ["B", 0.1062, 0.0361, 0.7959], ["O", 0.5255, 0.5202, 0.7943], ["O", 0.5508, 0.1317, 0.8127], ["O", 0.3486, 0.3283, 0.6856], ["O", 0.1063, 0.0619, 0.7681], ["Si", 0.8761, 0.5244, 0.7026], ["Si", 0.0468, 0.3461, 0.6286], ["Si", 0.5669, 0.0996, 0.6534], ["O", 0.3885, 0.5362, 0.6564], ["Si", 0.5275, 0.5652, 0.7335], ["Si", 0.3832, 0.8245, 0.9414], ["O", 0.5815, 0.4742, 0.6525], ["Si", 0.8202, 0.4984, 0.8059], ["O", 0.8024, 0.6198, 0.791], ["B", 0.017, 0.3337, 0.8649], ["O", 0.4029, 0.5986, 0.7417], ["O", 0.8166, 0.5327, 0.6729], ["O", 0.3322, 0.1237, 0.7034], ["O", 0.4787, 0.4094, 0.7458], ["O", 0.7157, 0.9641, 0.918], ["O", 0.4451, 0.2881, 0.92], ["Si", 0.6781, 0.6509, 0.784], ["Si", 0.2062, 0.8672, 0.7843], ["Si", 0.6238, 0.803, 0.9285], ["O", 0.9564, 0.4382, 0.6981], ["B", 0.0984, 0.7088, 0.7361], ["Si", 0.4563, 0.6684, 0.6354], ["B", 0.127, 0.5892, 0.9491], ["O", 0.5534, 0.5714, 0.7007], ["O", 0.4266, 0.1873, 0.9688], ["O", 0.2674, 0.6782, 0.9601], ["O", 0.9806, 0.6052, 0.875], ["B", 0.9581, 0.5179, 0.8534], ["O", 0.8327, 0.6403, 0.9632], ["Si", 0.9882, 0.633, 0.908], ["Si", 0.2982, 0.6182, 0.7212], ["O", 0.6355, 0.1126, 0.865], ["B", 0.2429, 1.0, 0.6325], ["O", 0.635, 0.7704, 0.8534], ["O", 0.3697, 0.1192, 0.8853], ["O", 0.1827, 0.3529, 0.6161], ["O", 0.7979, 0.225, 0.7408], ["O", 0.7145, 0.7918, 0.8005], ["Si", 0.7344, 0.5023, 0.6423], ["Si", 0.1311, 0.2122, 0.8409], ["B", 0.9076, 0.2122, 0.7348], ["O", 0.6708, 0.3923, 0.9578], ["O", 0.7543, 0.216, 0.9073], ["O", 0.1829, 0.872, 0.6206], ["O", 0.138, 0.4193, 0.8794], ["O", 0.0603, 0.3345, 0.6617], ["Si", 0.176, 0.9028, 0.9318], ["O", 0.5851, 0.2222, 0.76], ["Si", 0.4704, 0.4737, 0.6735], ["O", 0.4717, 0.4541, 0.963], ["O", 0.338, 0.6884, 0.6208], ["O", 0.0006, 0.0326, 0.9619], ["Si", 0.53, 0.8556, 0.6825], ["O", 0.4616, 0.7375, 0.8113], ["Si", 0.3366, 0.7551, 0.8249], ["O", 0.4838, 0.9436, 0.9626], ["O", 0.1061, 0.7903, 0.758], ["Si", 0.5687, 0.0369, 0.8361], ["Si", 0.8104, 0.1265, 0.9233], ["B", 0.9215, 0.0666, 0.6334], ["O", 0.702, 0.3627, 0.6248], ["O", 0.554, 0.0531, 0.6217], ["O", 0.9921, 0.6695, 0.7172], ["O", 0.9521, 0.56, 0.8268], ["O", 0.9316, 0.2008, 0.705], ["O", 0.6856, 0.4071, 0.8254], ["Si", 0.7991, 0.0868, 0.6815], ["Si", 0.4161, 0.3793, 0.7775], ["O", 0.1078, 0.6048, 0.9217], ["Si", 0.145, 0.2108, 0.7545], ["O", 0.6825, 0.953, 0.6987], ["O", 0.6741, 0.3347, 0.8787], ["O", 0.5672, 0.7969, 0.6551], ["O", 0.6541, 0.7901, 0.9605], ["B", 0.6871, 0.2207, 0.8832], ["O", 0.1508, 0.8623, 0.9639], ["O", 0.6446, 0.5443, 0.8657], ["O", 0.0794, 0.1152, 0.8138], ["O", 0.04, 0.7972, 0.9133], ["O", 0.8849, 0.0439, 0.661], ["O", 0.83, 0.408, 0.7801], ["O", 0.4632, 0.765, 0.9232], ["O", 0.2537, 0.3392, 0.7741], ["O", 0.298, 0.1268, 0.6197], ["O", 0.6668, 0.6719, 0.7509], ["Si", 0.0165, 0.1742, 0.9498], ["O", 0.8516, 0.1635, 0.9581], ["O", 0.021, 0.5022, 0.965], ["O", 0.1429, 0.3136, 0.962], ["O", 0.231, 0.7577, 0.8022], ["O", 0.8119, 0.636, 0.6221], ["O", 0.7608, 0.435, 0.7271], ["O", 0.0042, 0.4576, 0.6194], ["O", 0.4144, 0.9023, 0.8419], ["B", 0.3413, 0.187, 0.8647], ["O", 0.2526, 0.6233, 0.8452], ["Si", 0.4766, 0.1451, 0.7849], ["O", 0.1973, 0.6674, 0.7347], ["Si", 0.2708, 0.4987, 0.8587], ["B", 0.3605, 0.1034, 0.676], ["Si", 0.6227, 0.8203, 0.8225], ["O", 0.3043, 0.8792, 0.9216], ["O", 0.4938, 0.1849, 0.6653], ["B", 0.3475, 0.1554, 0.9112], ["Si", 0.7442, 0.329, 0.752], ["O", 0.9946, 0.2078, 0.8549], ["O", 0.0029, 0.2213, 0.7527], ["O", 0.2428, 0.3788, 0.8353], ["O", 0.1966, 0.4622, 0.7079], ["O", 0.9119, 0.1805, 0.6203], ["O", 0.4034, 0.7348, 0.6998], ["O", 0.4075, 0.2417, 0.7911], ["O", 0.8364, 0.5282, 0.9219], ["Si", 0.051, 0.3731, 0.6923], ["O", 0.9638, 0.9912, 0.6199], ["Si", 0.6119, 0.3928, 0.8551], ["O", 0.5539, 0.6593, 0.6108], ["O", 0.4463, 0.2909, 0.8499], ["O", 0.9307, 0.3818, 0.8568]]}, "definitions": "The barrier for holes is the channel's valence edge less the insulator's, and that for electrons is the insulator's conduction edge less the channel's. By our own rule, the glass's valence edge passes over one filled level for every 20 anions, which in oxides usually puts it 0.2 to 0.7 eV under the highest, and with nitrogen can put it further. Its conduction edge passes over up to as many empty levels that are spread over fewer than ten atoms.", "run_times": ["r²SCAN and HSE06 on the channel's crystal (4 atoms): 11 s on 16 vCPUs (Intel Xeon).", "melt, quench and vibrations of the glass with PET-MAD, 6 runs (114 atoms): 1,410 to 1,624 s each on 4 vCPUs (Intel Xeon).", "r²SCAN relaxation of the glass in the DFT code, 6 runs (114 atoms): 111 to 487 s each on 16 vCPUs (AMD EPYC, Intel Xeon).", "levels of the glass in the DFT code, once with HSE06 and twice with dielectric-dependent PBE0, 6 runs (114 atoms): 190 to 343 s each on 16 vCPUs (AMD EPYC).", "melt and quench of the insulator on the channel with PET-MAD, 10 runs (308 atoms): 949 to 1,938 s each on 16 vCPUs (AMD EPYC, Intel Xeon).", "r²SCAN relaxation of the stack in the DFT code, 10 runs (398 atoms): 405 to 682 s each on 16 vCPUs (AMD EPYC, Intel Xeon)."]}